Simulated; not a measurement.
{"series": "on bare Ti(0001): TiL₄ dissociates at its bond to L", "what_changes": "the ligand L", "about": "These values are gathered from the members' own records, and the series may have further members that aren't given here. A pair of members is compared in the methods that have both. The methods disagree on it if two put it in opposite orders, each by more than any stated margin, and it's otherwise too close to tell if one is within that margin. Signs are counted likewise. A percentage is null where the mean size is within the margin. Agreement between methods doesn't show that they're right.", "quantities": [{"quantity": "the saddle's energy from the gas, in eV", "methods_and_checks": ["Plane-wave PAW DFT on slabs in the DFT code, with no zero-point terms. A learned potential proposed the structures, r²SCAN+rVV10 converged them, and any other method is a single point on those. This sort of step missed our check against measurements. Against 10 barriers from the gas to the dissociation of H₂, CH₄ and NH₃ on elemental metals, derived from experiments, r²SCAN+rVV10 was off by 0.34 eV on average (55% of their mean size), and too low in 9. Of 24 differences over 0.3 eV between those cases, r²SCAN+rVV10 had the right sign in 24, and was off by 0.26 eV (35%) on average. Most of the references are for a rigid face, where ours relaxes. That of H₂ on Ru is on the way in from the gas, where ours is a later saddle. No precursor was checked. The methods' agreement is therefore also counted without them."], "members": [{"member": "Cl", "note": "Its own record lists a doubt. The program warned of one of its states in rev-vdW-DF2.", "r²SCAN+rVV10": -5.24, "rev-vdW-DF2": -5.27, "RPBE": -3.2}, {"member": "NMe₂", "note": "Its own record lists a doubt. Its path starts with one bond already parted, for which no saddle was located. The program warned of one of its states in rev-vdW-DF2 and RPBE.", "r²SCAN+rVV10": -2.51, "rev-vdW-DF2": -2.75, "RPBE": 0.15}], "agreement": {"margin": 0.03, "rev-vdW-DF2 against r²SCAN+rVV10": {"on_each_member's_sign": {"agree": 2, "disagree": 0}, "on_each_pair's_order": {"agree": 1, "disagree": 0}, "mean_difference": -0.135, "mean_absolute_difference_as_percent_of_the_mean_size": 3.5, "mean_absolute_difference_in_changes_between_members_as_percent_of_their_mean_size": 7.7}, "RPBE against r²SCAN+rVV10": {"on_each_member's_sign": {"agree": 1, "disagree": 1}, "on_each_pair's_order": {"agree": 1, "disagree": 0}, "mean_difference": 2.35, "mean_absolute_difference_as_percent_of_the_mean_size": 60.6, "mean_absolute_difference_in_changes_between_members_as_percent_of_their_mean_size": 22.7}}}, {"quantity": "the reaction energy, in eV", "methods_and_checks": ["Plane-wave PAW DFT on slabs in the DFT code, with no zero-point terms. A learned potential proposed the structures, r²SCAN+rVV10 converged them, and any other method is a single point on those. This sort of step missed our check against measurements. Against 10 barriers from the gas to the dissociation of H₂, CH₄ and NH₃ on elemental metals, derived from experiments, r²SCAN+rVV10 was off by 0.34 eV on average (55% of their mean size), and too low in 9. Of 24 differences over 0.3 eV between those cases, r²SCAN+rVV10 had the right sign in 24, and was off by 0.26 eV (35%) on average. Most of the references are for a rigid face, where ours relaxes. That of H₂ on Ru is on the way in from the gas, where ours is a later saddle. No precursor was checked. The methods' agreement is therefore also counted without them."], "members": [{"member": "Cl", "note": "Its own record lists a doubt. The program warned of one of its states in rev-vdW-DF2.", "r²SCAN+rVV10": -5.59, "rev-vdW-DF2": -5.57, "RPBE": -3.68}, {"member": "NMe₂", "note": "Its own record lists a doubt. In RPBE another of its products lies lower. The program warned of one of its states in rev-vdW-DF2.", "r²SCAN+rVV10": -2.9, "rev-vdW-DF2": -3.09, "RPBE": 0.05}], "agreement": {"margin": 0.03, "rev-vdW-DF2 against r²SCAN+rVV10": {"on_each_member's_sign": {"agree": 2, "disagree": 0}, "on_each_pair's_order": {"agree": 1, "disagree": 0}, "mean_difference": -0.085, "mean_absolute_difference_as_percent_of_the_mean_size": 2.5, "mean_absolute_difference_in_changes_between_members_as_percent_of_their_mean_size": 7.8}, "RPBE against r²SCAN+rVV10": {"on_each_member's_sign": {"agree": 1, "disagree": 1}, "on_each_pair's_order": {"agree": 1, "disagree": 0}, "mean_difference": 2.43, "mean_absolute_difference_as_percent_of_the_mean_size": 57.2, "mean_absolute_difference_in_changes_between_members_as_percent_of_their_mean_size": 38.7}}}]}